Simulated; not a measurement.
{"formula": "Pd8Zn2P", "space_group": "P4/mmm", "property": "electric field gradients and quadrupole couplings", "method": {"name": "r²SCAN", "program": "dft", "known_error": "In our tests on 74 crystals, 83 quadrupole couplings of various elements lay typically 10% from the measured ones, and within 25% four times in five, though small ones can be far off."}, "notes": ["The gradients are for atoms at rest. Vzz is the tensor's principal value of largest size. A coupling is the size of eQVzz/h, for the isotope's tabulated quadrupole moment Q (Stone, IAEA, INDC(NDS)-0833, 2021). A site's number counts its element's sites in the structure's order."], "caution": "Some of these results are doubtful; see the notes after them.", "values": {"sites": {"Pd1": {"Vzz_1e21_V_per_m2": null}, "Pd2": {"Vzz_1e21_V_per_m2": null}, "Pd3": {"Vzz_1e21_V_per_m2": null}, "Zn": {"Vzz_1e21_V_per_m2": 0.04, "asymmetry": 0.0, "Vzz_axis": "along c", "isotope": "67Zn", "quadrupole_coupling_size_MHz": 0.133, "highest_NQR_line_MHz": 0.04}, "P": {"Vzz_1e21_V_per_m2": 0.62, "asymmetry": 0.0}}}, "structure": {"cell": {"a": 3.884, "c": 10.692}, "sites": [["Pd", "2e", 0, 0.5, 0.5], ["Pd", "2g", 0, 0, 0.3173], ["Pd", "4i", 0, 0.5, 0.1317], ["Zn", "2h", 0.5, 0.5, 0.3182], ["P", "1a", 0, 0, 0]], "relaxed_in": "r²SCAN", "starting_structure": "a calculated one, made by putting other elements into a structure from the Materials Project or the Crystallography Open Database and relaxing it with the learned potential PET-OMat"}, "ground_state": {"method": "r²SCAN", "program": "dft", "energy_above_hull_meV_per_atom": 26, "magnetic_order": "none"}, "notes_on_the_results": {"notes": ["In 10²¹ V/m², Vzz comes out as +2.81 (asymmetry 0.05) at Pd1, −3.26 (asymmetry 0.00) at Pd2 and +1.17 (asymmetry 0.92) at Pd3. That isn't given as a value, since it's what is left of large parts that cancel, on which our codes have disagreed.", "At Zn, a coarser mesh of k-points changes the gradient by 20%.", "At P, a coarser mesh of k-points may change the gradient by up to a quarter, or by 0.04 × 10²¹ V/m² where it is small.", "Where the asymmetry is near 1, Vzz's sign and axis say little."]}, "run_times": {"this_property": ["r²SCAN single point with electric field gradients (11 atoms, 1,152 k-points): 15 s on 16 vCPUs (AMD EPYC).", "r²SCAN single point with electric field gradients (11 atoms, 588 k-points): 22 s on 4 vCPUs (AMD EPYC).", "Together these used 5.5 vCPU-minutes."]}}